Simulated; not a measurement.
{"formula": "InP", "space_group": "F-43m", "property": "a first look at the phonon spectrum and its stability", "method": {"name": "harmonic phonons in a learned potential, starting from the crystal as relaxed in r²SCAN+rVV10", "program": "the learned potential PET-OMat", "settings": {"potential": "PET-OMat"}, "run_in": "PET-OMat", "by_quantity": ["standard entropy: PET-OMat, harmonic, on a structure that the potential relaxed and DFT didn't, at 298 K", "heat capacity: PET-OMat, harmonic, at constant volume, on a structure that the potential relaxed and DFT didn't, at 298 K", "highest phonon at Γ without LO–TO splitting: PET-OMat, harmonic, on a structure that the potential relaxed and DFT didn't"], "in_general": "The potential, and not DFT, relaxes the crystal. Force constants come from moving each atom in a supercell. A potential has no electric fields or spins, so the LO–TO splitting is missing. In PET-MAD, 14 of 217 non-magnetic crystals known at room temperature have imaginary modes, and nine in ten of the stable ones' entropies lie within 8% of measured ones (CRC Handbook; Robie and Hemingway, 1995). The potential gives the forces, and no DFT is run. Our own scripts relax the crystal, and find the force constants and frequencies at the calculated wavevectors. phonopy interpolates, and the scripts sum over its modes."}, "notes": ["Dispersion: every mode's frequency in cm⁻¹ along three lines from Γ, in the reciprocal axes of the conventional cell, up to the wave that doubles the primitive cell. A point with * is interpolated."], "values": {"has_no_imaginary_phonon_by_a_learned_potential": true, "lowest_optical_phonon_at_Γ_(negative_if_imaginary)_by_a_learned_potential_in_cm⁻¹": 284, "highest_phonon_at_Γ_without_the_LO_shift_by_a_learned_potential_in_cm⁻¹": 284, "lowest_phonon_among_the_waves_that_double_the_cell_(negative_if_imaginary)_by_a_learned_potential_in_cm⁻¹": 51, "most_imaginary_phonon_(negative_or_0_if_there_is_none)_by_a_learned_potential_in_cm⁻¹": 0, "top_of_the_phonon_spectrum_by_a_learned_potential_in_cm⁻¹": 324, "mean_phonon_frequency_by_a_learned_potential_in_cm⁻¹": 195, "ratio_of_the_lowest_phonon_gap's_upper_edge_to_its_lower_(1_if_there_is_no_gap)_by_a_learned_potential": 1.69, "zero-point_energy_by_a_learned_potential_in_meV_per_atom": 36.2, "vibrational_entropy_at_298_K_by_a_learned_potential_in_J/(K·mol_of_atoms)": 32.9, "harmonic_heat_capacity_at_298_K_by_a_learned_potential_in_J/(K·mol_of_atoms)": 22.8}, "structure": {"cell": {"a": 5.886}, "sites": [["In", "4a", 0, 0, 0], ["P", "4c", 0.25, 0.25, 0.25]], "relaxed_in": "r²SCAN+rVV10", "starting_structure": "a measured one from the Crystallography Open Database"}, "notes_on_the_results": {"notes": ["Harmonic phonons in the learned potential PET-OMat, which learned PBE, from moving each atom in a supercell at least 20 Å across. The potential itself relaxed the crystal, to 26.45 Å³ per atom, and every value here is for that structure, which DFT didn't relax. The potential has no electric fields, so a polar insulator's LO–TO splitting is missing, and the top of its spectrum may be too low.", "Stability: no mode is imaginary at the wavevectors that were calculated, and the interpolation finds none between them, though it can miss a weak instability to a uniform strain.", "At Γ the optical modes are at 284 (×3) cm⁻¹. The whole spectrum's top is 324 cm⁻¹.", "On the zone's boundary, where a wave doubles the cell, the lowest mode at each point is 51 cm⁻¹ at L and 65 cm⁻¹ at X. The softest has 83% of its kinetic energy on In and 17% on P, and moves the atoms mostly across the wavevector. In moves furthest.", "Branches, with each element's share of their kinetic energy: 3 from 0 to 167 cm⁻¹ (89% In, 11% P); 3 from 283 to 324 cm⁻¹ (89% P, 11% In). The gap between them is 116 cm⁻¹ wide, and the frequency of its upper edge is 1.69 times that of its lower edge.", "The mean frequency is 195 cm⁻¹. By element it is 114 for In and 275 for P. At 298 K the root-mean-square displacement along one axis is 0.104 Å for In and 0.096 Å for P.", "The zero-point energy is 36.2 meV per atom, and the vibrational free energy, with it, is −17 meV per atom at 298 K, −149 at 600 K and −383 at 1000 K. At 298 K the entropy is 32.9 and the heat capacity at constant volume 22.8 J/(K·mol of atoms), which is 91% of 3R. These leave out anharmonicity, thermal expansion and any part of the electrons or spins.", "Along (ζ, 0, 0), ζ = 0: 0 (×3), 284 (×3); ζ = 1/4*: 41 (×2), 57, 288 (×2), 305; ζ = 1/2: 58 (×2), 113, 291 (×2), 316; ζ = 3/4*: 64 (×2), 152, 295 (×2), 310; ζ = 1: 65 (×2), 167, 296 (×2), 307.", "Along (ζ, ζ, 0), ζ = 0: as above; ζ = 1/4: 38, 53, 85, 284, 288, 320; ζ = 1/2: 61, 84, 131, 288, 290, 322; ζ = 3/4: 66, 88, 153, 288, 294, 322; ζ = 1: 65 (×2), 167, 296 (×2), 307.", "Along (ζ, ζ, ζ), ζ = 0: as above; ζ = 1/8*: 30 (×2), 58, 285 (×2), 305; ζ = 1/4*: 45 (×2), 106, 288 (×2), 320; ζ = 3/8*: 49 (×2), 143, 288 (×2), 312; ζ = 1/2: 51 (×2), 155, 288 (×2), 311."]}, "run_times": {"this_calculation": ["The learned potential PET-OMat, relaxation, and finite-displacement phonons in a supercell (256 atoms, 12 displacements): 23 s on 4 vCPUs (AMD EPYC).", "phonopy, phonon spectrum and thermal properties from given force constants (2 atoms): 1 s on 4 vCPUs (AMD EPYC).", "phonopy, phonon dispersion from given force constants (2 atoms): 1 s on 4 vCPUs (AMD EPYC).", "Together these used 1.7 vCPU-minutes."]}}